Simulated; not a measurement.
{"formula": "Fe2O2(TeO3)", "space_group": "P2_1/c", "property": "effective masses", "method": {"name": "r²SCAN+U without spin–orbit coupling or phonons, as the bare bands' conductivity masses, averaged over each edge's carriers at 300 K", "program": "The DFT code and BoltzTraP2 26.3.1"}, "notes": ["A carrier's mass is the harmonic mean over directions.", "The distance to the next band is the least at one k-point, among the states within 0.1 eV of the edge.", "The moments are held in their order, which a real crystal may have lost at 300 K. Another order, even of nearly the same energy, can halve or double a heavy mass.", "Values are capped at 50 mₑ. A heavier mass is only rough, and the interpolation's noise can make it far too light.", "These masses can depend strongly on the U, and with the same U two codes differed by a quarter in one of our tests. Real carriers in such a crystal may hop as small polarons, which are left out.", "Coordinates of k are in the reciprocal axes of the conventional cell.", "The remaining notes are on the crystal's structure and ground state.", "In our tests on oxides, the gap in r²SCAN with a U missed measured ones by 0.5 eV on average, and was about as often too wide as too narrow.", "r²SCAN+U can choose the wrong magnetic order, or give one to a crystal that really has none."], "caution": "Some of these results are doubtful; see the notes after them.", "structure": {"cell": {"a": 7.699, "b": 4.955, "c": 10.878, "beta": 103.07}, "sites": [["Fe", "4e", 0.0322, 0.0634, 0.3675], ["Fe", "4e", 0.1838, 0.04, 0.0928], ["Te", "4e", 0.3582, 0.5513, 0.3359], ["O", "4e", 0.0519, 0.7505, 0.4847], ["O", "4e", 0.0945, 0.625, 0.7308], ["O", "4e", 0.2321, 0.1056, 0.6851], ["O", "4e", 0.2594, 0.2078, 0.9362], ["O", "4e", 0.4233, 0.6293, 0.6576]], "relaxed_in": "r²SCAN+U (U = 2.5 eV on Fe)", "starting_structure": "a calculated one from the Materials Project"}, "values": {"electron_mass_mₑ": 8.4, "electron_masses_by_direction_mₑ": {"along b": 4.0, "along a": 9.9, "normal to the ab plane": "over 50"}, "electron_density_of_states_mass_mₑ": 10, "effective_density_of_conduction_states_at_300_K_per_cm3": 8.5e+20, "conduction_bottom_at": "zone-boundary point k = (0.5, 0.5, 0)", "distance_to_the_next_conduction_band_of_its_spin_eV": 0.0, "hole_mass_mₑ": 6.6, "hole_masses_by_direction_mₑ": {"along b": 3.2, "at 5° from c": 9.6, "at 5° from the normal to the bc plane": 30}, "hole_density_of_states_mass_mₑ": 6.3, "effective_density_of_valence_states_at_300_K_per_cm3": 3.9e+20, "valence_top_at": "zone-boundary point k = (0.5, 0, 0)", "distance_to_the_next_valence_band_of_its_spin_eV": 0.0}, "ground_state": {"method": "r²SCAN+U", "program": "dft", "energy_above_hull_meV_per_atom": 1, "magnetic_order": "antiferromagnetic"}, "notes_on_the_results": {"notes": ["Electrons, whose edge lies at the zone-boundary point k = (0.5, 0.5, 0): 4.00 mₑ along b, 9.88 along a and 170 normal to the ab plane, with a harmonic mean of 8.39. Their density-of-states mass, with all bands and valleys, is 10.4 mₑ. Two bands of one spin meet at the edge."], "on_the_method": {"known_error": "We have no test on magnets or on bands as narrow as its electrons' and holes', whose masses depend strongly on the functional and the U, and whose real carriers often hop as small polarons."}}, "run_times": {"this_property": ["r²SCAN+U single point with band energies, 6 runs (32 atoms, 96 k-points, spin-polarised): from 41 s (bands at 1 k-point) to 4.2 min (bands at 320 k-points) on 16 vCPUs (AMD EPYC), summing to 15 min.", "BoltzTraP2, band interpolation and Boltzmann transport (32 atoms, 28 bands, 329 irreducible k-points): 10 s on 4 vCPUs (Intel Xeon).", "Together these used 4.1 vCPU-hours."]}}